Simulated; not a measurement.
{"formula": "MgCu5Al7", "space_group": "Imm2", "property": "electric field gradients and quadrupole couplings", "method": {"name": "r²SCAN", "program": "dft", "known_error": "In our tests on 74 crystals, 83 quadrupole couplings of various elements lay typically 10% from the measured ones, and within 25% four times in five, though small ones can be far off."}, "notes": ["The gradients are for atoms at rest. Vzz is the tensor's principal value of largest size. A coupling is the size of eQVzz/h, for the isotope's tabulated quadrupole moment Q (Stone, IAEA, INDC(NDS)-0833, 2021). A site's number counts its element's sites in the structure's order."], "caution": "Some of these results are doubtful; see the notes after them.", "values": {"sites": {"Mg": {"Vzz_1e21_V_per_m2": -0.19, "asymmetry": 0.04, "isotope": "25Mg", "quadrupole_coupling_size_MHz": 0.891, "highest_NQR_line_MHz": 0.267}, "Cu1": {"Vzz_1e21_V_per_m2": 2.87, "asymmetry": 0.98, "isotope": "63Cu", "quadrupole_coupling_size_MHz": 15.3, "highest_NQR_line_MHz": 8.76}, "Cu2": {"Vzz_1e21_V_per_m2": -2.48, "asymmetry": 0.55, "Vzz_axis": "towards a neighbouring Cu", "isotope": "63Cu", "quadrupole_coupling_size_MHz": 13.2, "highest_NQR_line_MHz": 6.92}, "Al1": {"Vzz_1e21_V_per_m2": 1.32, "asymmetry": 0.81, "isotope": "27Al", "quadrupole_coupling_size_MHz": 4.68, "highest_NQR_line_MHz": 1.28}, "Al2": {"Vzz_1e21_V_per_m2": -1.25, "asymmetry": 0.51, "isotope": "27Al", "quadrupole_coupling_size_MHz": 4.44, "highest_NQR_line_MHz": 1.27}, "Al3": {"Vzz_1e21_V_per_m2": 1.42, "asymmetry": 0.75, "isotope": "27Al", "quadrupole_coupling_size_MHz": 5.04, "highest_NQR_line_MHz": 1.39}, "Al4": {"Vzz_1e21_V_per_m2": 1.92, "asymmetry": 0.78, "isotope": "27Al", "quadrupole_coupling_size_MHz": 6.81, "highest_NQR_line_MHz": 1.87}, "Al5": {"Vzz_1e21_V_per_m2": 1.41, "asymmetry": 0.46, "isotope": "27Al", "quadrupole_coupling_size_MHz": 4.98, "highest_NQR_line_MHz": 1.44}}}, "structure": {"cell": {"a": 5.011, "b": 8.667, "c": 8.571}, "sites": [["Mg", "2a", 0, 0, 0], ["Cu", "2b", 0, 0.5, 0.276], ["Cu", "8e", 0.2491, 0.2537, 0.7502], ["Al", "2a", 0, 0, 0.3544], ["Al", "2a", 0, 0, 0.6607], ["Al", "2b", 0, 0.5, 0.7314], ["Al", "4d", 0, 0.2972, 0.4951], ["Al", "4d", 0, 0.3462, 0.0102]], "relaxed_in": "r²SCAN", "starting_structure": "a calculated one from the Alexandria database"}, "ground_state": {"method": "r²SCAN", "program": "dft", "energy_above_hull_meV_per_atom": 41, "magnetic_order": "none"}, "notes_on_the_results": {"notes": ["By Löwdin's projections, Cu1's d orbitals hold 9.73 electrons, and dxy + dx²−y² − (dxz + dyz)/2 − dz² is +0.01, with z along the axis of Vzz; Cu2's d orbitals hold 9.71 electrons, and dxy + dx²−y² − (dxz + dyz)/2 − dz² is −0.01, with z along the axis of Vzz. These counts move charge from anions to cations, so they compare only between sites with like neighbours, and to about 0.03 electron. A positive imbalance makes Vzz more positive, but uneven p orbitals, which aren't counted, often outweigh it.", "At Mg, Al1, Al2, Al3, Al4 and Al5, a coarser mesh of k-points may change the gradient by up to a quarter, or by 0.04 × 10²¹ V/m² where it is small.", "Where the asymmetry is near 1, Vzz's sign and axis say little."]}, "run_times": {"this_property": ["r²SCAN single point with electric field gradients, 2 runs (13 atoms): 13 s (500 k-points) and 22 s (1,215 k-points) on 16 vCPUs (AMD EPYC).", "r²SCAN single point (13 atoms, 500 k-points): 13 s on 16 vCPUs (AMD EPYC).", "Together these used 13 vCPU-minutes."]}}